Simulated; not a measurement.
{"series": "Molecular crystals with B and Si bonded to C, H, N, and no metal", "what_changes": "the molecule", "about": "These values are gathered from the members' own records, and the series may have further members that aren't given here. A pair of members is compared in the methods that have both. The methods disagree on it if two put it in opposite orders, each by more than any stated margin, and it's otherwise too close to tell if one is within that margin. Signs are counted likewise. A percentage is null where the mean size is within the margin. Agreement between methods doesn't show that they're right.", "quantities": [{"quantity": "the static energy of sublimation, in kJ/mol", "methods_and_checks": ["Plane-wave PAW DFT in VASP 6.6.1, at 520 eV, without spin–orbit coupling. rev-vdW-DF2 relaxed the crystal, with its cell and in its starting symmetry unless a mode at Γ proved clearly unstable, and the free molecule. r²SCAN-D4, r²SCAN+rVV10 and, in all but the dearest crystals, PBE0-D4 are single points on those structures. The compound is taken to stay this crystal and to evaporate whole: melting, other crystal forms, the loss of a ligand and decomposition weren't calculated, so a value doesn't show that it can be sublimed. In a check against measurements, rev-vdW-DF2 met our marks for enthalpies and temperatures, but missed our mark for changes between like compounds. They're mostly halides, carbonyls, cyclopentadienyls and β-diketonates, with no amide or alkoxide. Some vibrations, single points and gases' shapes were redone after its first scores. On 69 measured crystals the enthalpy's mean error was 13% in rev-vdW-DF2, 13% in r²SCAN-D4, 19% in r²SCAN+rVV10 and 11% in PBE0-D4, with biases of +8%, +3%, +17% and +3%. Part of that is the measurements', as two of one compound differ by 13% on average, in the 39 that have several. In rev-vdW-DF2 the change between 92 like pairs was off by 14 kJ/mol (81% of its mean size), with the right sign in 40 of the 53 changes of 10 kJ/mol or more. On 29, the kelvins at which a measured pressure is reached were off by 8%, 12%, 8% and 12%, in that order of methods, and the pressures by a mean 1.0, 1.6, 1.0 and 1.7 powers of ten. For the 16 metal-organics, hypothetical packings included, log10 of the calculated pressure over the measured one averaged +1.2, +1.9, +0.1 and +2.4, and 9 M(acac)3's entropies of sublimation were 12 to 20% too high, which r²SCAN+rVV10's high enthalpies offset. Hypothetical packings were off by 24% in 25 enthalpies and 15% in 6 temperatures, in rev-vdW-DF2. The worst temperature, ZrBr4's, was off by -44%."], "members": [{"member": "C7H20BNSi ([BH3-][N+]1([Si](C)(C)C)CCCC1) in P2_1/c, COD 2213405", "rev-vdW-DF2": 102.8, "r²SCAN-D4": 90.4, "r²SCAN+rVV10": 100.5, "PBE0-D4": 88.0}, {"member": "C7H20BNOSi ([BH3-][N+]1([Si](C)(C)C)CCOCC1) in P2_1/c, COD 2007818", "rev-vdW-DF2": 107.7, "r²SCAN-D4": 96.5, "r²SCAN+rVV10": 106.8, "PBE0-D4": 94.4}], "agreement": {"margin": 2.0, "all methods": {"on_each_member's_sign": {"agree": 2, "disagree": 0}, "on_each_pair's_order": {"agree": 1, "disagree": 0}}, "r²SCAN-D4 against rev-vdW-DF2": {"on_each_member's_sign": {"agree": 2, "disagree": 0}, "on_each_pair's_order": {"agree": 1, "disagree": 0}, "mean_difference": -11.8, "mean_absolute_difference_as_percent_of_the_mean_size": 11.2, "mean_absolute_difference_in_changes_between_members_as_percent_of_their_mean_size": 24.5}, "r²SCAN+rVV10 against rev-vdW-DF2": {"on_each_member's_sign": {"agree": 2, "disagree": 0}, "on_each_pair's_order": {"agree": 1, "disagree": 0}, "mean_difference": -1.6, "mean_absolute_difference_as_percent_of_the_mean_size": 1.5, "mean_absolute_difference_in_changes_between_members_as_percent_of_their_mean_size": 28.6}, "PBE0-D4 against rev-vdW-DF2": {"on_each_member's_sign": {"agree": 2, "disagree": 0}, "on_each_pair's_order": {"agree": 1, "disagree": 0}, "mean_difference": -14.0, "mean_absolute_difference_as_percent_of_the_mean_size": 13.3, "mean_absolute_difference_in_changes_between_members_as_percent_of_their_mean_size": 30.6}}}, {"quantity": "the temperature at which the crystal's vapour pressure is 133 Pa, in K", "methods_and_checks": ["Plane-wave PAW DFT in VASP 6.6.1, at 520 eV, without spin–orbit coupling. rev-vdW-DF2 relaxed the crystal, with its cell and in its starting symmetry unless a mode at Γ proved clearly unstable, and the free molecule. r²SCAN-D4, r²SCAN+rVV10 and, in all but the dearest crystals, PBE0-D4 are single points on those structures. The compound is taken to stay this crystal and to evaporate whole: melting, other crystal forms, the loss of a ligand and decomposition weren't calculated, so a value doesn't show that it can be sublimed. Every method shares rev-vdW-DF2's harmonic vibrations. The crystal has no thermal expansion or disorder, which overstates the entropy of sublimation and the pressure. The gas is ideal, with one conformer and any mirror image. Above its melting point the real pressure is the liquid's, which is lower. In a check against measurements, rev-vdW-DF2 met our marks for enthalpies and temperatures, but missed our mark for changes between like compounds. They're mostly halides, carbonyls, cyclopentadienyls and β-diketonates, with no amide or alkoxide. Some vibrations, single points and gases' shapes were redone after its first scores. On 69 measured crystals the enthalpy's mean error was 13% in rev-vdW-DF2, 13% in r²SCAN-D4, 19% in r²SCAN+rVV10 and 11% in PBE0-D4, with biases of +8%, +3%, +17% and +3%. Part of that is the measurements', as two of one compound differ by 13% on average, in the 39 that have several. In rev-vdW-DF2 the change between 92 like pairs was off by 14 kJ/mol (81% of its mean size), with the right sign in 40 of the 53 changes of 10 kJ/mol or more. On 29, the kelvins at which a measured pressure is reached were off by 8%, 12%, 8% and 12%, in that order of methods, and the pressures by a mean 1.0, 1.6, 1.0 and 1.7 powers of ten. For the 16 metal-organics, hypothetical packings included, log10 of the calculated pressure over the measured one averaged +1.2, +1.9, +0.1 and +2.4, and 9 M(acac)3's entropies of sublimation were 12 to 20% too high, which r²SCAN+rVV10's high enthalpies offset. Hypothetical packings were off by 24% in 25 enthalpies and 15% in 6 temperatures, in rev-vdW-DF2. The worst temperature, ZrBr4's, was off by -44%."], "members": [{"member": "C7H20BNSi ([BH3-][N+]1([Si](C)(C)C)CCCC1) in P2_1/c, COD 2213405", "rev-vdW-DF2": 370.0, "r²SCAN-D4": 322.0, "r²SCAN+rVV10": 361.0, "PBE0-D4": 313.0}, {"member": "C7H20BNOSi ([BH3-][N+]1([Si](C)(C)C)CCOCC1) in P2_1/c, COD 2007818", "rev-vdW-DF2": 387.0, "r²SCAN-D4": 344.0, "r²SCAN+rVV10": 384.0, "PBE0-D4": 337.0}], "agreement": {"margin": 5.0, "all methods": {"on_each_member's_sign": {"agree": 2, "disagree": 0}, "on_each_pair's_order": {"agree": 1, "disagree": 0}}, "r²SCAN-D4 against rev-vdW-DF2": {"on_each_member's_sign": {"agree": 2, "disagree": 0}, "on_each_pair's_order": {"agree": 1, "disagree": 0}, "mean_difference": -45.5, "mean_absolute_difference_as_percent_of_the_mean_size": 12.0, "mean_absolute_difference_in_changes_between_members_as_percent_of_their_mean_size": 29.4}, "r²SCAN+rVV10 against rev-vdW-DF2": {"on_each_member's_sign": {"agree": 2, "disagree": 0}, "on_each_pair's_order": {"agree": 1, "disagree": 0}, "mean_difference": -6.0, "mean_absolute_difference_as_percent_of_the_mean_size": 1.6, "mean_absolute_difference_in_changes_between_members_as_percent_of_their_mean_size": 35.3}, "PBE0-D4 against rev-vdW-DF2": {"on_each_member's_sign": {"agree": 2, "disagree": 0}, "on_each_pair's_order": {"agree": 1, "disagree": 0}, "mean_difference": -53.5, "mean_absolute_difference_as_percent_of_the_mean_size": 14.1, "mean_absolute_difference_in_changes_between_members_as_percent_of_their_mean_size": 41.2}}}]}